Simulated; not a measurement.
{"formula": "Mn3Fe2Si3", "space_group": "P6_3/mcm", "property": "surface energy and work function", "of": {"face": "(0 0 0 1)", "terminations": ["Mn3Si3, with 2 Fe at 1.17 Å beneath it as cut", "2 Fe, with Mn3Si3 at 1.18 Å beneath it as cut"]}, "method": {"name": "r²SCAN on a slab", "program": "dft", "known_error": "In our r²SCAN tests on four faces of Fe and Ni, work functions were 0.25 to 1.0 eV too low, and Fe's mean surface energy matched measurement; other magnets' are untested."}, "notes": ["The slab was started in the crystal's magnetic order, and no other was tried at the face.", "The surface stress is rough: in our test on one face of a metal, it went from 0.8 to 1.9 N/m with the mesh and the thickness.", "The moments are sizes, for each element's outermost atoms, however deep those lie. Each is within a sphere whose radius is about 0.4 of its atom's shortest bond, so a change in that bond at the face changes the value by that alone.", "The slab's two sides differ, so its energy and stress are their means, and any pair of numbers is in the order of the terminations.", "The slab is bare and stoichiometric. A learned potential (PET-OMat) chose its cut and starting positions, from which r²SCAN relaxed it, with its middle held. A reconstruction may have been missed, and no other thickness was tried.", "The remaining notes are on the crystal's structure and ground state.", "r²SCAN can give a metal moments that are too large, or that the real one lacks, and can choose the wrong order.", "r²SCAN's large moments on Mn made several metals' volumes over 5% too large in our tests."], "structure": {"cell": {"a": 6.919, "c": 4.702}, "sites": [["Mn", "6g", 0.2384, 0, 0.25], ["Fe", "4d", "1/3", "2/3", 0], ["Si", "6g", 0.5978, 0, 0.25]], "relaxed_in": "r²SCAN", "starting_structure": "a calculated one from the Open Quantum Materials Database", "slab": {"atoms": 48, "thickness_A": 14.1, "surface_cell": {"a": 6.92, "b": 6.92, "gamma": 120.0}}}, "values": {"mean_surface_energy_J_per_m2": 1.92, "work_function_eV": [4.38, 4.01], "mean_tensile_surface_stress_averaged_over_directions_N_per_m": 0.8, "outer_atoms_move_out_from_slab_middle_A": [{"Mn": -0.16, "Si": -0.06}, {"Fe": -0.02}], "moment_within_spheres_of_topmost_atoms_μB": [{"Mn": 3.38, "Fe": 1.85}, {"Mn": 3.28, "Fe": 2.51}], "their_moment_within_spheres_in_the_crystal_μB": [{"Mn": 3.2, "Fe": 1.89}, {"Mn": 3.2, "Fe": 1.89}]}, "ground_state": {"method": "r²SCAN", "program": "dft", "energy_above_hull_meV_per_atom": 0, "magnetic_order": "ferromagnetic"}, "notes_on_the_results": {"notes": ["The cut breaks 14.5 Fe–Si (2.41 Å), 14.5 Mn–Fe (2.94 Å), 14.5 Mn–Mn (2.87 Å), 14.5 Mn–Si (2.61 Å) and 4.8 Fe–Fe (2.35 Å) bonds per nm², for the two new faces together.", "Another cut of this face gives 1.9 J/m²."]}, "run_times": {"this_property": ["The learned potential PET-OMat, first guess at the structure, which DFT may not use (16 atoms): 8 s on 4 vCPUs (AMD EPYC).", "The learned potential PET-OMat, screening and relaxations of candidate slabs, 3 runs (at most 96 atoms): from 52 s (1 face) to 2.4 min (11 faces) on 16 vCPUs, summing to 4.3 min.", "r²SCAN relaxation in a fixed cell, 5 runs (spin-polarised, cell with vacuum): from 56 s (32 atoms, 48 k-points, 4 steps) to 3.2 min (48 atoms, 30 k-points, 5 steps) on 16 vCPUs (AMD EPYC), summing to 10 min.", "r²SCAN single point, 8 runs (spin-polarised): from 22 s (16 atoms, 896 k-points) to 3.0 min (48 atoms, 56 k-points, cell with vacuum) on 16 vCPUs (AMD EPYC), summing to 13 min.", "Together these used 7.2 vCPU-hours.", "These runs were for 5 cuts of its faces together."]}}